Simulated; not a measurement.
{"material": "amorphous Hf₈₁Ti₁₉ oxide", "family": "amorphous high-κ oxides", "design": {"base": "Hf", "second": "Ti", "second_percent": 19, "third": null, "third_percent": 0, "fourth": null, "fourth_percent": 0, "nitrogen": 0}, "nominal_atomic_percent": {"Hf": 27.0, "O": 66.67, "Ti": 6.33}, "method": "One cell of this glass, which learned potentials quenched from the melt and DFT then relaxed. One cell's values scatter about the glass's. Springs kept the hot anions from pairing. So fast a quench leaves more disorder than a real glass has, and the composition may really crystallise or unmix. VASP then calculated the cells in r²SCAN+rVV10 at one k-point, without spin. A cell counts as relaxed if no force is over 0.15 eV/Å. A learned potential proposes how the ions follow a strain or a field, and directions in which it slides are pinned. That can leave one cell's modulus a fifth too high. The moduli are Voigt's averages, an upper bound. Neighbours are counted within 1.32 times the cation's usual distance to its three nearest anions, and their means are over the cations. The mean bond length averages each kind of bond's median. The formation energy is from the elements' crystals and molecules, whose runs had their own cutoff and k-meshes, with no correction. The electrons' responses are plain r²SCAN's. The spectrum is of independent electrons on a finer mesh, with the empty bands raised by HSE06's shift. Tauc's line is fitted where α is 30,000 to 200,000 per cm, and no gap is given where it ends well below the cells' lowest transitions. The index is at 633 nm, from ε∞ in a finite field, with that spectrum's dispersion.", "check_against_measurements": {"summary": "Against measurements on dense films and bulk glasses of oxides and oxynitrides, this method's mean error, and its root-mean-square error in a change, were: density 1% low and 5% (45 cases); Young's modulus 18% low and 21% (29 cases); index 1% high and 3% (34 cases); dielectric constant κ 3% low and 37% (76 cases); Tauc gap 13% low and 23% (31 cases, and 1 with no value). Over amorphous materials of all sorts, they were 1% high and 2% for 50 bond lengths, and 1% high and 13% for 53 coordination numbers. No formation energy or thermal conductivity was compared.", "properties": {"density": {"bar": "met", "least_change_taken_as_resolved": "12%"}, "Young's modulus": {"bar": "missed, with an error in a change of 21% (23% among films), against a bar of 11% and 64% for predicting no change", "least_change_taken_as_resolved": "26%"}, "refractive index": {"bar": "missed, with an error in a change of 4.1% among films, against a bar of 3.5% and 19% for predicting no change", "least_change_taken_as_resolved": "7%"}, "dielectric constant κ": {"bar": "missed, with an error in a change of 37% (45% among films), against a bar of 15% and 90% for predicting no change", "least_change_taken_as_resolved": "57%"}, "Tauc gap": {"bar": "missed, with an error in a change of 23%, against a bar of 9% and 39% for predicting no change", "least_change_taken_as_resolved": "26%"}, "mean bond length": {"bar": "missed, with an error in a change of 2.7% among films, against a bar of 2% and 22% for predicting no change", "least_change_taken_as_resolved": "4%"}, "mean coordination number": {"bar": "missed, with an error in a change of 13% (15% among films), against a bar of 10% and 69% for predicting no change", "least_change_taken_as_resolved": "17%"}}}, "atoms_in_the_cell": {"Hf": 27, "O": 68, "Ti": 7}, "density_g_per_cm3": 8.661, "youngs_modulus_gpa": 153.684, "mean_coordination": 6.471, "mean_bond_length_angstrom": 2.076, "formation_energy_ev_per_atom": -3.642, "static_dielectric_constant": 22.065, "refractive_index": 2.177, "tauc_gap_ev": 4.321, "bulk_modulus_gpa": 138.826, "shear_modulus_gpa": 58.413, "electronic_dielectric_constant": 4.574, "hse06_gap_between_levels_at_gamma_ev": 4.441, "failures": [], "structure_from_the_learned_potential": {"cubic_cell_side_angstrom": 10.64, "positions_angstrom": {"Hf": [[3.196, 4.909, 1.37], [9.113, 6.371, 4.582], [10.204, 7.886, 9.101], [5.229, 3.657, 4.416], [2.603, 2.374, 9.916], [10.462, 1.202, 4.045], [8.007, 3.122, 6.677], [8.658, 7.487, 1.412], [5.273, 0.897, 9.066], [8.92, 9.609, 6.386], [1.443, 4.473, 4.173], [1.115, 7.387, 1.368], [3.898, 8.625, 1.535], [2.59, 1.85, 2.555], [0.929, 8.873, 4.266], [3.659, 7.595, 9.077], [1.531, 6.543, 6.741], [6.588, 6.362, 6.497], [4.124, 7.116, 4.322], [6.765, 8.4, 9.693], [0.471, 10.513, 0.415], [5.015, 4.716, 8.763], [8.073, 0.784, 1.605], [0.233, 4.617, 9.404], [6.281, 5.443, 1.303], [1.64, 9.764, 7.386], [9.369, 3.676, 2.208]], "O": [[8.155, 7.6, 6.172], [8.425, 7.206, 9.957], [9.812, 3.769, 0.227], [3.888, 0.065, 2.094], [1.688, 2.325, 4.933], [7.111, 2.113, 8.804], [8.754, 2.096, 3.264], [10.474, 8.577, 7.176], [2.691, 5.921, 5.035], [0.23, 6.967, 5.208], [4.467, 6.42, 2.391], [8.549, 9.244, 8.661], [4.022, 10.292, 5.22], [5.829, 7.023, 8.482], [2.062, 4.402, 10.335], [3.686, 9.222, 7.804], [5.498, 5.628, 4.911], [0.647, 2.805, 2.807], [3.519, 0.6, 9.769], [6.846, 0.047, 10.413], [2.911, 7.05, 0.388], [4.434, 2.873, 9.039], [4.793, 8.75, 10.365], [6.902, 4.662, 10.066], [6.445, 4.535, 7.414], [8.179, 5.049, 5.746], [1.533, 5.595, 2.325], [6.612, 7.417, 0.928], [10.053, 4.772, 3.798], [10.318, 7.671, 2.852], [8.55, 0.805, 7.184], [6.653, 0.394, 3.064], [0.157, 6.345, 10.594], [4.232, 1.773, 3.992], [5.194, 8.789, 3.274], [5.815, 4.045, 2.571], [3.962, 3.298, 6.073], [1.745, 7.806, 8.511], [9.138, 9.733, 4.322], [6.226, 9.858, 8.183], [7.978, 9.341, 1.873], [9.986, 0.372, 2.067], [5.155, 7.828, 5.968], [7.705, 7.403, 3.501], [1.084, 2.892, 8.547], [10.185, 8.643, 0.46], [1.536, 1.494, 0.753], [4.683, 5.346, 10.639], [9.303, 0.959, 10.282], [8.313, 5.454, 1.88], [3.47, 5.86, 7.976], [0.294, 10.444, 5.724], [1.982, 9.265, 0.969], [2.154, 8.397, 5.826], [9.882, 2.474, 5.831], [7.732, 2.703, 1.036], [1.461, 0.097, 3.428], [6.694, 2.705, 5.297], [10.609, 6.087, 8.038], [6.797, 9.814, 5.449], [9.138, 3.754, 8.399], [3.562, 2.865, 1.062], [2.178, 1.137, 7.109], [0.616, 10.085, 9.089], [3.147, 3.865, 3.257], [4.929, 0.979, 7.082], [2.502, 8.078, 3.163], [1.095, 4.465, 6.289]], "Ti": [[3.583, 1.591, 5.925], [8.186, 0.42, 8.994], [5.207, 9.659, 6.568], [4.936, 0.042, 3.569], [8.097, 3.342, 9.937], [0.879, 2.678, 6.659], [7.406, 9.216, 3.696]]}}, "structure_relaxed_by_dft": {"cubic_cell_side_angstrom": 10.617, "positions_angstrom": {"Hf": [[3.221, 4.894, 1.388], [9.116, 6.385, 4.567], [10.195, 7.871, 9.074], [5.17, 3.67, 4.382], [2.595, 2.373, 9.903], [10.426, 1.195, 4.045], [7.984, 3.161, 6.629], [8.65, 7.458, 1.395], [5.253, 0.888, 9.081], [8.928, 9.585, 6.38], [1.419, 4.498, 4.167], [1.112, 7.369, 1.378], [3.895, 8.603, 1.548], [2.563, 1.841, 2.555], [0.93, 8.843, 4.275], [3.649, 7.549, 9.095], [1.56, 6.529, 6.746], [6.584, 6.355, 6.472], [4.119, 7.117, 4.326], [6.744, 8.376, 9.663], [0.47, 10.483, 0.411], [4.994, 4.702, 8.723], [8.055, 0.775, 1.588], [0.237, 4.603, 9.406], [6.263, 5.446, 1.267], [1.667, 9.74, 7.386], [9.347, 3.656, 2.209]], "O": [[8.169, 7.578, 6.146], [8.403, 7.19, 9.931], [9.789, 3.749, 0.233], [3.872, 0.066, 2.087], [1.679, 2.319, 4.94], [7.09, 2.093, 8.791], [8.72, 2.072, 3.257], [10.497, 8.515, 7.128], [2.713, 5.898, 5.035], [0.29, 6.905, 5.16], [4.461, 6.444, 2.381], [8.537, 9.209, 8.606], [4.027, 10.287, 5.214], [5.815, 6.996, 8.454], [2.07, 4.407, 10.315], [3.704, 9.171, 7.788], [5.509, 5.628, 4.875], [0.629, 2.792, 2.815], [3.468, 0.58, 9.715], [6.832, 0.033, 10.41], [2.9, 7.031, 0.42], [4.442, 2.858, 9.059], [4.78, 8.736, 10.343], [6.863, 4.641, 10.023], [6.432, 4.522, 7.38], [8.179, 5.045, 5.732], [1.531, 5.572, 2.323], [6.594, 7.418, 0.92], [10.007, 4.755, 3.792], [10.276, 7.639, 2.855], [8.561, 0.81, 7.176], [6.64, 0.388, 3.054], [0.124, 6.329, 10.593], [4.214, 1.777, 3.978], [5.188, 8.777, 3.283], [5.642, 4.061, 2.485], [3.96, 3.301, 6.07], [1.75, 7.806, 8.528], [9.148, 9.676, 4.313], [6.228, 9.846, 8.171], [7.98, 9.319, 1.885], [9.967, 0.368, 2.061], [5.161, 7.813, 5.96], [7.678, 7.384, 3.483], [1.083, 2.887, 8.529], [10.168, 8.621, 0.46], [1.52, 1.499, 0.754], [4.653, 5.396, 10.573], [9.275, 0.942, 10.269], [8.276, 5.435, 1.863], [3.443, 5.849, 7.928], [0.295, 10.422, 5.727], [1.979, 9.245, 0.963], [2.177, 8.379, 5.817], [9.849, 2.49, 5.794], [7.706, 2.707, 1.038], [1.459, 0.098, 3.432], [6.672, 2.737, 5.243], [10.614, 6.073, 8.035], [6.815, 9.791, 5.46], [9.112, 3.757, 8.379], [3.548, 2.851, 1.07], [2.179, 1.127, 7.103], [0.585, 10.058, 9.052], [3.117, 3.85, 3.277], [4.911, 0.972, 7.093], [2.488, 8.054, 3.152], [1.085, 4.463, 6.283]], "Ti": [[3.574, 1.583, 5.922], [8.176, 0.409, 8.956], [5.203, 9.644, 6.568], [4.926, 0.06, 3.555], [8.067, 3.325, 9.906], [0.864, 2.68, 6.64], [7.393, 9.187, 3.687]]}}, "run_times": ["melt and quench on the learned potential PET-MAD-S 1.6 (with VASP's single points, to correct its pressure), 6 runs (99 to 102 atoms): 4,726 to 9,764 s each on 4 vCPUs (AMD EPYC, Intel Xeon).", "r²SCAN+rVV10 relaxation in VASP, 6 runs (99 to 102 atoms): 423 to 1,120 s each on 16 vCPUs (AMD EPYC, Intel Xeon).", "r²SCAN response to a field in VASP, 4 runs (99 to 102 atoms): 1,260 to 2,287 s each on 16 vCPUs (AMD EPYC).", "r²SCAN+rVV10 force constants in VASP, 4 runs (99 to 102 atoms): 701 to 1,479 s each on 16 vCPUs (AMD EPYC, Intel Xeon).", "r²SCAN+rVV10 elastic constants in VASP, 6 runs (99 to 102 atoms): 1,144 to 3,118 s each on 16 vCPUs (AMD EPYC, Intel Xeon).", "HSE06 levels in VASP, 4 runs (99 to 102 atoms): 203 to 546 s each on 16 vCPUs (AMD EPYC, Intel Xeon).", "r²SCAN optical spectrum in VASP, 4 runs (99 to 102 atoms): 660 to 1,753 s each on 16 vCPUs (AMD EPYC, Intel Xeon)."]}